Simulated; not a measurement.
{"formula": "Li3Ba2GaBi4", "space_group": "P-4m2", "property": "band gap", "method": {"name": "HSE06, without phonons or spin–orbit coupling, but for the values that name the coupling", "program": "dft", "known_error": "In our tests HSE06 closed several narrow gaps, of up to 0.3 eV, and an optical one of 0.75 eV. A zero can also be false where the real crystal has a lower symmetry."}, "values": {"band_gap_eV": 0.0, "band_gap_with_spin_orbit_eV": 0.0}, "structure": {"cell": {"a": 4.98, "c": 11.37}, "sites": [["Li", "1a", 0, 0, 0], ["Li", "2g", 0, 0.5, 0.3718], ["Ba", "2g", 0, 0.5, 0.753], ["Ga", "1b", 0.5, 0.5, 0], ["Bi", "1c", 0.5, 0.5, 0.5], ["Bi", "1d", 0, 0, 0.5], ["Bi", "2g", 0, 0.5, 0.1281]], "relaxed_in": "r²SCAN+rVV10", "starting_structure": "a calculated one from the Alexandria database"}, "ground_state": {"method": "r²SCAN+rVV10", "program": "dft", "energy_above_hull_meV_per_atom": 3, "band_gap_eV": 0.0, "band_gap_with_spin_orbit_eV": 0.0, "magnetic_order": "none"}, "notes_on_the_results": {"notes": ["When HSE06 is made self-consistent with spin–orbit coupling, there is still no gap.", "The remaining notes are on the crystal's structure and ground state.", "Spin–orbit coupling takes the ground state's density of states at the Fermi level from 0.17 to 0.22 per eV per atom."]}, "run_times": {"this_property": ["HSE06 single point with band energies (10 atoms, 64 k-points, bands at 4 k-points): 26 s on 16 vCPUs (Intel Xeon).", "r²SCAN+SOC single point with band energies (10 atoms, 100 k-points, with a search for the band edges over many further k-points): 75 s on 16 vCPUs (Intel Xeon).", "HSE06+SOC single point with band energies (10 atoms, 64 k-points, bands at 2 k-points): 3.7 min on 32 vCPUs (Intel Xeon).", "r²SCAN single point, 2 runs (10 atoms): 9 s (32 k-points) and 21 s (294 k-points) on 4 vCPUs (Intel Xeon).", "r²SCAN single point with band energies (10 atoms, 192 k-points, bands at 102 k-points): 13 s on 16 vCPUs (AMD EPYC).", "Together these used 2.5 vCPU-hours."]}}